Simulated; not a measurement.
{"formula": "TaCrIr2", "space_group": "I4/mmm", "property": "altermagnetism and spin splitting", "method": {"name": "r²SCAN", "program": "dft", "known_error": "Its classing of a given order agreed with a second analysis for all 137 antiferromagnets in our tests, so it is as sure as the calculated order and structure."}, "notes": ["In the calculated order, spins are opposed in half of the Cr–Cr pairs at 4.02 Å and in half at 4.66 Å. The real crystal's pattern can be another.", "The values leave out spin–orbit coupling.", "The remaining notes are on the crystal's structure and ground state.", "r²SCAN puts the magnetic metals Cr, Fe and Co too low in energy beside many of their compounds, so one that has been made can seem unstable, most of all where that element is among its competing phases.", "r²SCAN can give a metal moments that are too large, or that the real one lacks, and can choose the wrong order."], "structure": {"cell": {"a": 4.022, "c": 7.385}, "sites": [["Ta", "2a", 0, 0, 0], ["Cr", "2b", 0, 0, 0.5], ["Ir", "4d", 0, 0.5, 0.25]], "relaxed_in": "r²SCAN", "starting_structure": "a calculated one from the Alexandria database"}, "values": {"is_altermagnet": false, "largest_spin_moment_within_a_sphere_μB": 2.93}, "ground_state": {"method": "r²SCAN", "program": "dft", "energy_above_hull_meV_per_atom": 40, "magnetic_order": "antiferromagnetic"}, "notes_on_the_results": {"notes": ["It isn't an altermagnet, since a translation takes one spin's atoms to the other's, which makes the two spins' bands the same at every k-point. None of the orders that were searched is one."]}}